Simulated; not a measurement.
{"formula": "Li3Al2", "space_group": "R-3m", "property": "relaxed structure and ground state", "method": {"name": "B3LYP", "program": "dft", "in_general": "The crystal is relaxed with density functional theory in a plane-wave PAW code, using B3LYP, a hybrid functional that was fitted to molecules, with a fifth of exact exchange, with spin. DFT starts from a learned potential's guess (PET-MAD or PET-OMat) where that lies near the starting structure, and from the starting structure too where the guess goes far. A few collinear magnetic orders are tried wherever a moment survives, and the relaxation keeps the starting symmetry unless such an order lowers it. All this is at 0 K, for perfectly ordered crystals, without zero-point energy, spin–orbit coupling, a Hubbard U or long-range dispersion forces. Here r²SCAN relaxes each crystal first and searches its magnetic orders. B3LYP then relaxes it again on a coarser k-mesh, and its energy is corrected to the usual mesh by the change that r²SCAN shows between the two. In HSE06, where we tested it, that leaves an error of about 2 meV per atom in an insulator, and up to 20 in a metal. Where both functionals give a crystal no moments and a gap of over 0.15 eV, and r²SCAN shows that the coarser mesh displaces its structure, that is corrected in the same way."}, "notes": ["B3LYP began from r²SCAN's result, and ran on a coarser k-mesh. Its energy is corrected to the usual mesh by the change that r²SCAN shows between the two, which in a metal leaves it uncertain by 5 to 20 meV per atom."], "values": {"volume_Å3_per_atom": 16.32, "density_g_per_cm3": 1.52, "formation_energy_eV_per_atom": -0.317, "band_gap_eV": 0.0, "magnetic_order": "none"}, "structure": {"cell": {"a": 4.451, "c": 14.264}, "sites": [["Li", "3a", 0, 0, 0], ["Li", "6c", 0, 0, 0.4032], ["Al", "6c", 0, 0, 0.1961]], "relaxed_in": "B3LYP", "starting_structure": "a calculated one from the Materials Project", "before_relaxation": {"space_group": "R-3m", "cell": {"a": 4.434, "c": 14.119}, "sites": [["Li", "3a", 0, 0, 0], ["Li", "6c", 0, 0, 0.4022], ["Al", "6c", 0, 0, 0.1964]]}}, "notes_on_the_results": {"notes": ["Relaxed Li₃Al₂: space group R-3m, 5 atoms in the primitive cell, 16.32 Å³ per atom, 1.52 g/cm³", "Neighbours: Li1 has 6 Li at 2.76 Å and 8 Al (2 at 2.80 and 6 at 3.23 Å). Li2 has 7 Al (3 at 2.74, 1 at 2.95 and 3 at 3.14 Å) and 7 Li (4 at 2.76 and 3 at 3.25 Å). Al has 3 Al at 2.70 Å and 11 Li at 2.74 to 3.23 Å.", "Formation energy: −0.317 eV per atom, from bcc Li (space group Im-3m) and fcc Al (space group Fm-3m).", "Magnetism: no moments.", "r²SCAN had relaxed the crystal to 16.18 Å³ per atom.", "Band gap (B3LYP): none, so it is a metal."]}, "run_times": {"this_calculation": ["r²SCAN single point, 6 runs (5 atoms): from 3 s (100 k-points, spin-polarised) to 5 s (11×11×11 k-mesh) on 4 vCPUs, summing to 23 s.", "r²SCAN relaxation (5 atoms, 675 k-points, 5 steps): 5 s on 4 vCPUs (AMD EPYC).", "r²SCAN relaxation (5 atoms, 11×11×11 k-mesh, 4 steps): 6 s on 16 vCPUs (AMD EPYC).", "B3LYP relaxation (5 atoms, 196 k-points, 4 steps): 51 s on 16 vCPUs (AMD EPYC).", "Together these used 17 vCPU-minutes."]}}